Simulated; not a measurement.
{"molecule": "GaCl3(NMe3)", "what": "The cross section and rate for the ionisation of trichloro(trimethylamine)gallium by electrons, with its polarisability, in the gas", "formula": "C3H9Cl3GaN", "ligands": {"NMe3": "trimethylamine"}, "about": "Each species is calculated as one molecule in vacuum, in its lowest form found. Molecules are chosen to fill series, and some have never been made.", "series": ["The ions of MCl3(NMe3), in the gas", "The ions of Ga(NMe3)X3, in the gas", "The ions of GaCl3L (L neutral), in the gas", "The ions of GaClₙ(NMe3), in the gas"], "method": {"structure": "The lowest form found of the neutral, a singlet, from starts that the learned potential OrbMol-v2 proposed. It was relaxed in ωB97X-D3(BJ), in PySCF.", "cross_section": "The binary-encounter-Bethe (BEB) model of Kim and Rudd (Phys. Rev. A 50, 3954), a formula with no fitted constant, on the binding and kinetic energies of Hartree–Fock orbitals from PySCF 2.15.1. Those are in def2-TZVP. The level with the largest share (95%) of the orbital that ωB97X-D3(BJ)'s ion lacks is moved to ωB97M-V's vertical ionisation energy, as is any that lies above that, and the others keep Hartree–Fock's energies, which are often too deep. The rates depend strongly on those levels, so they're rougher than the peak. It's the total over all the ions that a collision gives, but leaves out excitation followed by autoionisation. Orbitals of like energies are listed together. Atoms beyond Ne have that basis uncontracted, and SBKJC core potentials, after Huo and Kim (Chem. Phys. Lett. 319, 576). Ionisation from those cores is left out.", "on_G₀W₀'s_levels": "The same sum, on ωB97X-D3(BJ)'s orbitals in that basis, with their binding energies from PySCF's G₀W₀ (density-fitted, by analytic continuation), and with no level moved. Each estimates a band of the photoelectron spectrum, without spin–orbit coupling, though beyond about 20 eV a real band often breaks up into satellites. Levels that DFT puts deeper than 40 eV only keep DFT's energies, and are marked so. A level's make-up is Löwdin's, in the free atoms' orbitals.", "dipole_and_polarisability": "ωB97M-V without its VV10 term, in PySCF, with all electrons in x2c-TZVPPall and diffuse functions. The polarisability is the electronic part alone, from the dipole in small static fields."}, "checks_against_measurements": ["On 13 measured peak cross sections of main-group molecules (etchants, CO2 and halides of Si, Ga, Ge and Sn), BEB on Hartree–Fock's levels is off by a mean of 1.54 Å² (20.6%), and it misses the limits that were set beforehand (20% in values, 50% in their differences, and 85% of those with the right sign). Its mean signed error is -9.8%, and its largest is 3.71 Å². Its differences between related molecules are 38% off, and 10 of the 11 that are clearly not zero have the right sign. On those 13, BEB on G₀W₀'s levels is off by 22.7%, and misses the limits too. On 7 more (alcohols, oxides of nitrogen and C2H2), which are too few to judge, the two are off by 12.5% and 20.6%, or 16.1% and 19.5% with a rough value for SiMe4.", "The rates, and the cross sections away from the peak, aren't checked.", "On 240 measured photoelectron bands up to 20 eV, of 50 small closed-shell molecules with no metal (matched in order), G₀W₀ is off by a mean of 0.24 eV (1.6%) and at most 1.0 eV, which passes the limit of 3% that was set beforehand. On 58 measured first bands of closed shells, many with heavy atoms, G₀W₀ is off by a mean of 0.15 eV (1.3%) and at most 0.5 eV, which passes the limit of 3% that was set beforehand. Radicals' aren't checked.", "On 16 measured polarisabilities (of hydrides, halides, three metallocenes and OsO4), ωB97M-V is off by a mean of 0.31 Å³ (3.6%), which passes the limit of 6% that was set beforehand, as do its trends. It had no case like this one, so this counts as unchecked."], "vertical_ionisation_energy_eV": {"ωB97M-V": 10.85, "PBE0-D3(BJ)": 10.3, "r²SCAN-D4": 9.99, "B2GP-PLYP-D3(BJ)": 10.63}, "Hartree–Fock_orbitals_[binding_eV,kinetic_eV,electrons]": [[11.8, 24.1, 2, "moved to the ionisation energy"], [11.9, 26.2, 4], [12.2, 25.7, 4], [12.2, 32.9, 2], [13.3, 33.0, 2], [13.5, 24.8, 4], [15.3, 35.1, 4], [15.5, 29.6, 2], [16.1, 23.6, 2], [16.5, 27.8, 4], [18.7, 31.7, 4], [19.9, 28.4, 2], [23.7, 39.9, 2], [27.4, 37.8, 4], [28.5, 29.4, 4], [29.1, 22.4, 2], [33.3, 340.9, 10], [35.6, 57.7, 2], [124.4, 166.7, 6], [180.3, 88.5, 2], [307.4, 435.9, 6], [426.1, 602.0, 2]], "BEB_cross_section_Å²": {"12 eV": 0.156, "15 eV": 2.18, "20 eV": 6.82, "30 eV": 13.8, "50 eV": 19.8, "70 eV": 21.1, "100 eV": 20.7, "200 eV": 16.6, "500 eV": 9.88, "1000 eV": 6.06}, "its_peak": {"eV": 76, "Å²": 21.2}, "BEB_rate_coefficient_for_Maxwellian_electrons_m³_per_s": {"kT = 2 eV": {"value": 3e-16, "with_the_methods'_highest_and_lowest_ionisation_energies": [3e-16, 3.5e-16]}, "kT = 3 eV": {"value": 3e-15, "with_the_methods'_highest_and_lowest_ionisation_energies": [3e-15, 3.4e-15]}, "kT = 5 eV": {"value": 2.3e-14, "with_the_methods'_highest_and_lowest_ionisation_energies": [2.3e-14, 2.5e-14]}, "kT = 10 eV": {"value": 1.4e-13, "with_the_methods'_highest_and_lowest_ionisation_energies": [1.4e-13, 1.4e-13]}}, "on_G₀W₀'s_levels": {"G₀W₀_levels_[binding_eV,kinetic_eV,electrons,make-up]": [[11.0, 24.4, 2, "99% Cl 3p"], [11.2, 27.3, 4, "98% Cl 3p"], [11.3, 36.3, 2, "66% Cl 3p, 21% N 2p"], [11.5, 27.3, 4, "98% Cl 3p"], [12.3, 32.9, 2, "37% Cl 3p, 23% N 2p"], [12.7, 26.0, 4, "84% Cl 3p"], [14.4, 35.2, 4, "51% C 2p, 29% H 1s"], [14.6, 30.3, 2, "58% C 2p, 40% H 1s"], [15.1, 24.5, 2, "51% Cl 3p, 21% Ga 4s"], [15.5, 28.5, 4, "60% C 2p, 34% H 1s"], [17.4, 33.1, 4, "48% C 2p, 23% N 2p"], [18.2, 29.0, 2, "37% C 2p, 28% N 2p"], [21.4, 42.5, 2, "35% H 1s, 25% C 2s"], [24.1, 78.6, 4, "61% Cl 3s"], [24.2, 47.9, 4, "41% C 2s, 26% H 1s"], [24.6, 87.6, 2, "64% Cl 3s, 20% Ga 3d"], [26.9, 350.3, 4, "99% Ga 3d"], [27.0, 277.6, 6, "80% Ga 3d"], [30.5, 49.1, 2, "45% N 2s, 23% C 2s"], [106.2, 165.5, 6, "100% Ga 3p", "DFT's"], [157.1, 87.8, 2, "99% Ga 3s", "DFT's"], [281.3, 435.5, 6, "99% C 1s", "DFT's"], [394.9, 601.5, 2, "100% N 1s", "DFT's"]], "BEB_cross_section_Å²": {"12 eV": 0.459, "15 eV": 3.07, "20 eV": 8.45, "30 eV": 16.0, "50 eV": 22.2, "70 eV": 23.5, "100 eV": 22.8, "200 eV": 18.2, "500 eV": 10.9, "1000 eV": 6.69}, "its_peak": {"eV": 74, "Å²": 23.5}, "BEB_rate_coefficient_for_Maxwellian_electrons_m³_per_s": {"kT = 2 eV": 4.2e-16, "kT = 3 eV": 4.1e-15, "kT = 5 eV": 2.9e-14, "kT = 10 eV": 1.6e-13}, "agreement": "Its first level, at 11.04 eV, is 2% above ωB97M-V's vertical ionisation energy without its spin–orbit shift. Its peak is 11% above that on Hartree–Fock's levels, and its rate at kT = 3 eV is 33% above theirs."}, "in_ωB97M-V": {"dipole_moment_D": 6.65, "mean_polarisability_Å³": 16.9}, "atoms_in_ωB97X-D3(BJ)_Å": "Ga 0.000 0.000 0.000; Cl 1.535 0.856 -1.252; Cl -1.367 -1.332 -1.007; Cl -0.917 1.372 1.390; C 0.104 -1.937 2.138; N 1.053 -1.260 1.224; C 1.757 -2.258 0.387; C 2.030 -0.464 2.001; H 0.652 -2.620 2.808; H -0.427 -1.181 2.730; H -0.624 -2.504 1.545; H 1.019 -2.820 -0.200; H 2.438 -1.737 -0.298; H 2.328 -2.949 1.028; H 2.706 0.052 1.307; H 1.491 0.284 2.597; H 2.609 -1.125 2.665", "run_times": ["ωB97X-D3(BJ) relaxations of a neutral species, with its vibrations, and its single points in four functionals and with spin–orbit coupling, and its ions at that structure, its Hartree–Fock orbitals and its dipole in small fields, in PySCF (17 atoms): 1,381 s on 8 vCPUs (AMD EPYC).", "ωB97X-D3(BJ) single points of a neutral and its cation, with the neutral's Hartree–Fock orbitals and G0W0 levels, in PySCF (17 atoms): 283 s on 8 vCPUs (AMD EPYC)."]}